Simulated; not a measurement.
{"formula": "In3AlN4", "space_group": "Cm", "property": "Raman spectrum", "method": {"name": "harmonic modes at Γ, from force constants, Born charges and Raman tensors by perturbation theory in r²SCAN, with Placzek's formula for a powder's areas at 532 nm and 300 K, off resonance", "program": "The DFT code, with our own scripts for the modes, their symmetries and their areas", "known_error": "In our tests on 40 insulators, half of 110 measured Raman lines were met within 1.4%, and nine in ten within 7%; the line of largest area was the one that is measured strongest in 8 of 10 crystals (whose spectra we took from memory), and no efficiency was set against a measured one."}, "notes": ["Strongest means of largest area. Widths aren't calculated, and a narrow line may stand taller.", "Only a few kinds of bond are examined in naming a mode's motion, so it may also stretch others."], "caution": "Some of these results are doubtful; see the notes after them.", "structure": {"cell": {"a": 12.596, "b": 3.421, "c": 5.952, "beta": 117.86}, "sites": [["In", "2a", 0, 0, 0], ["In", "2a", 0.2424, 0, 0.9055], ["In", "2a", 0.4867, 0, 0.4897], ["Al", "2a", 0.7442, 0, 0.4169], ["N", "2a", 0.1964, 0, 0.2227], ["N", "2a", 0.4326, 0, 0.0973], ["N", "2a", 0.6818, 0, 0.6555], ["N", "2a", 0.9157, 0, 0.5901]], "relaxed_in": "r²SCAN", "starting_structure": "an ordered model of a disordered alloy, made by putting other elements into a structure from the Materials Project or the Crystallography Open Database and relaxing it with the learned potential PET-OMat"}, "values": {"lines_allowed_by_symmetry": 21, "strongest_line_cm-1": 245, "strongest_line_percent_of_area": 13, "strongest_line_efficiency_1e-9_per_cm_per_sr": 290, "total_efficiency_1e-9_per_cm_per_sr": 2100, "lines": [{"frequency_cm-1": 92, "symmetry": "A″", "area_percent_of_strongest": 30, "kinetic_energy_and_motion": "In 91%"}, {"frequency_cm-1": 92, "symmetry": "A′", "area_percent_of_strongest": 3, "kinetic_energy_and_motion": "In 92%"}, {"frequency_cm-1": 109, "symmetry": "A″", "area_percent_of_strongest": 2, "kinetic_energy_and_motion": "In 93%"}, {"frequency_cm-1": 124, "symmetry": "A′", "area_percent_of_strongest": 35, "kinetic_energy_and_motion": "In 83%"}, {"frequency_cm-1": 138, "symmetry": "A′", "area_percent_of_strongest": 45, "kinetic_energy_and_motion": "In 81%"}, {"frequency_cm-1": 214, "symmetry": "A″", "area_percent_of_strongest": 45, "kinetic_energy_and_motion": "Al 63%, N 24%"}, {"frequency_cm-1": 245, "symmetry": "A′", "area_percent_of_strongest": 100, "kinetic_energy_and_motion": "In 99%"}, {"frequency_cm-1": 338, "symmetry": "A′", "area_percent_of_strongest": 20, "kinetic_energy_and_motion": "Al 41%, In 30%, N 29%"}, {"frequency_cm-1": 341, "symmetry": "A′", "area_percent_of_strongest": 37, "kinetic_energy_and_motion": "Al 43%, In 29%, N 27%"}, {"frequency_cm-1": 489, "symmetry": "A″", "area_percent_of_strongest": 51, "kinetic_energy_and_motion": "N 74%, Al 23%; stretches Al–N"}, {"frequency_cm-1": 492, "symmetry": "A′", "area_percent_of_strongest": 44, "kinetic_energy_and_motion": "N 89%"}, {"frequency_cm-1": 502, "symmetry": "A″", "area_percent_of_strongest": 26, "kinetic_energy_and_motion": "N 90%; stretches Al–N"}, {"frequency_cm-1": 503, "symmetry": "A′", "area_percent_of_strongest": 69, "kinetic_energy_and_motion": "N 81%"}, {"frequency_cm-1": 514, "symmetry": "A″", "area_percent_of_strongest": 50, "kinetic_energy_and_motion": "N 92%"}, {"frequency_cm-1": 518, "symmetry": "A′", "area_percent_of_strongest": 38, "kinetic_energy_and_motion": "N 84%"}, {"frequency_cm-1": 536, "symmetry": "A′", "area_percent_of_strongest": 69, "kinetic_energy_and_motion": "N 76%, Al 23%; stretches Al–N"}, {"frequency_cm-1": 556, "symmetry": "A″", "area_percent_of_strongest": 22, "kinetic_energy_and_motion": "N 92%"}, {"frequency_cm-1": 593, "symmetry": "A′", "area_percent_of_strongest": 11, "kinetic_energy_and_motion": "N 77%, Al 21%; stretches Al–N"}, {"frequency_cm-1": 617, "symmetry": "A′", "area_percent_of_strongest": 13, "kinetic_energy_and_motion": "N 95%"}, {"frequency_cm-1": 627, "symmetry": "A′", "area_percent_of_strongest": 19, "kinetic_energy_and_motion": "N 98%"}, {"frequency_cm-1": 645, "symmetry": "A′", "area_percent_of_strongest": 15, "kinetic_energy_and_motion": "N 92%; stretches Al–N"}], "optical_modes_by_where_symmetry_allows_them": {"Raman and infrared": "14A′ + 7A″"}, "mean_electronic_permittivity": 6.76}, "ground_state": {"method": "r²SCAN", "program": "dft", "energy_above_hull_meV_per_atom": 69, "magnetic_order": "none"}, "notes_on_the_results": {"notes": ["The line at 503 cm⁻¹ is 69% as strong as the strongest, so the calculation's error could make them change places.", "In the vibration at 245 cm⁻¹, with the largest move of an atom taken as 0.1 Å, the first-order changes of length include −0.05 to +0.08 Å for In–N (2.11 to 2.22 Å long, and changing most at 2.12).", "With a least direct gap of only 0.73 eV in r²SCAN, the Raman strengths are rough, and in our test a gap of 1.2 eV gave ZnO the wrong strongest line. They grow fast as a gap narrows, so any error in the gap shows in them, and a laser of 2.33 eV that is near the real gap, or above it, gives other strengths, by resonance.", "Polar modes are given at their transverse frequencies, with only the Raman area that is scattered within about 15 cm⁻¹ of those. Their longitudinal and oblique waves scatter at other frequencies, up to 699 cm⁻¹, and are left out of the lines, the total and the shares.", "A separate calculation of its harmonic spectrum, by frozen waves, found no imaginary mode at its own wavevectors.", "The remaining notes are on the crystal's structure and ground state.", "At its size, the gap in r²SCAN is typically 20 to 40% too narrow, by our tests, and can be under half the real one."]}, "run_times": {"this_property": ["r²SCAN DFPT Γ-point phonons, permittivity and Born charges with their ground state (8 atoms, 384 k-points, further k-points of its own for the field's response): 61 s on 16 vCPUs (AMD EPYC).", "r²SCAN DFPT Raman tensors and χ⁽²⁾ with their ground state (8 atoms, 196 k-points, 1,008-point k-mesh for the density and further k-points of its own for the field's response): 2.1 min on 16 vCPUs (AMD EPYC).", "Together these used 49 vCPU-minutes."]}}